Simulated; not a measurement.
{"material": "amorphous SiO₂/largely crystalline HfO₂ with an oxide layer of 75% Te and 25% La", "family": "dipole layers between amorphous silica and largely crystalline hafnia", "design": {"dopant": "Te", "codopant": "La", "share": 25}, "added_cations_1e14_per_cm2": {"La": 1.81, "Te": 5.44}, "method": "Learned potentials made this structure. NEP89 quenched the two films, and PET-MAD relaxed them, and then, with every mass set to 25 u, melted the middle of the stack at 5000 K, held it at 3200 K for 4.5 ps, cooled it to 1400 K in 9 ps and then to 100 K, and relaxed it. r²SCAN at 500 eV (PAW, Γ point, dipole correction) then relaxed it for up to 12 steps, towards 0.12 eV/Å. Atoms tagged 0 stayed where the potentials put them, and those tagged 2 moved as one body. The undoped stacks' and crystalline oxides' values were calculated beforehand in the DFT code, with the same PAW files. A threshold shift is the vacuum step of a blank, which is the same stack with a layer of HfO₂, less this stack's.", "check_against_measurements": "This method missed its check: for six elements, differences between mean shifts were 0.32 V off, where 0.25 was allowed and predicting no change gives 0.44. That supports a large change's direction, and not its size. The other quantities are unchecked. No measured shift was compared for Te.", "limits": "There is no silicon channel, gate metal or fixed charge, and the layer was put at the interface by hand. The potentials have no explicit long-range electrostatics. PET-MAD's energies favour large dipoles more than r²SCAN's do, so it probably exaggerates differences between layers. The slab's free faces can set its gap. The melt's height is fixed by an assumed volume for each oxide, which the added thickness mostly repeats.", "note": "This is one small glass. Its step scatters from glass to glass by 0.6 to 1.2 V, depending on the layer, so only the mean of many is a prediction. A state's shares are as the DFT code divides it among the atoms, and another division would give other shares.", "zero_of_the_shifts": "The blank only adds HfO₂ to HfO₂, which should shift nothing, yet its vacuum step lies 0.26 ± 0.05 V from that of the stack with no layer, for an unknown cause. So the zero of these shifts is unsure by about that much, and those from the blank were mostly more negative than the measured ones.", "threshold_shift_of_all_cells_V": {"mean": -0.716, "standard_error": 0.081, "cells": 128, "mean_from_the_stack_with_no_layer": -0.451}, "r2SCAN": {"vacuum_step_hafnia_less_silica_eV": -1.96, "slab_gap_eV": 3.244, "highest_filled_state_shares": {"Si": 0.0, "O": 0.84, "Hf": 0.0, "La": 0.01, "Te": 0.14}, "lowest_empty_state_shares": {"Si": 0.0, "O": 0.39, "Hf": 0.6, "La": 0.0, "Te": 0.01}, "threshold_shift_V": 0.433, "largest_force_left_eV_per_angstrom": 0.119, "dopants": {"La": {"effective_coordination_number": 5.31, "oxygen_bond_angstrom": 2.396, "share_of_its_oxygens_on_Si": 0.17, "share_of_its_oxygens_on_Hf": 0.5}, "Te": {"effective_coordination_number": 3.3, "oxygen_bond_angstrom": 1.922, "share_of_its_oxygens_on_Si": 0.32, "share_of_its_oxygens_on_Hf": 0.42}}, "Si_O_Si_bridges": 43, "oxygens_on_one_Si": 10, "O_O_bonds": 0}, "structure_from_the_learned_potentials": {"cell_angstrom": [10.5, 10.5, 30.0], "elements": "Si Si O O Si O Si O Si Si O O O O O O Si O O Si O O Si O O O O O Si O O O O Si O O Si Si O O Si O Si Si O O Si Si O O O O O O Si O O O O O O O Si O O Si O Si Si O O Si O O O Hf Hf O Hf Hf O Hf Hf O O O O O O Hf O O O O O O O O O Hf Hf O O O Hf Hf O O O Hf O O O O Hf O Hf O O Hf Hf O Hf Hf Hf Hf O O O O O Hf O Hf O O O O O Hf O O O Hf O O O O La Te Te O O La O Te O O O O O Te O O O Te Te", "tags": "10101111000111100010000110110000000110011110001110101001110001100001000111221222111212212211122122212112111212222121112212112121112222112121112211111111111111111111111", "positions_angstrom": [[0.193, 2.519, 12.281], [3.743, 7.962, 6.166], [1.709, 0.724, 15.622], [6.683, 7.696, 8.061], [2.656, 4.033, 13.387], [1.195, 7.753, 9.536], [6.252, 0.447, 12.03], [2.726, 5.628, 9.241], [7.82, 4.75, 7.219], [2.595, 2.684, 7.495], [5.491, 1.182, 6.332], [3.801, 7.488, 15.05], [5.24, 7.1, 12.814], [3.721, 3.052, 12.635], [5.864, 10.182, 10.604], [7.615, 5.301, 8.737], [2.109, 6.927, 8.475], [10.08, 1.79, 8.332], [6.192, 6.726, 10.474], [6.416, 6.373, 8.945], [4.412, 10.348, 8.294], [3.906, 3.559, 7.815], [4.159, 0.345, 6.758], [7.861, 0.087, 12.149], [5.296, 5.333, 14.68], [9.396, 4.462, 7.056], [7.325, 5.323, 12.396], [4.068, 1.516, 10.362], [6.806, 7.455, 6.449], [1.114, 6.364, 7.343], [6.284, 1.548, 8.829], [2.072, 2.208, 8.932], [2.573, 7.153, 5.314], [4.028, 4.717, 8.936], [5.128, 5.672, 8.283], [0.442, 1.86, 10.845], [10.462, 8.815, 9.358], [6.64, 1.864, 7.263], [7.368, 5.939, 6.194], [0.392, 1.283, 13.301], [2.916, 4.058, 16.555], [10.34, 3.09, 15.404], [8.645, 9.186, 12.025], [9.496, 8.738, 6.521], [3.752, 9.564, 5.866], [1.523, 3.654, 6.822], [4.618, 2.732, 11.307], [0.745, 1.37, 9.364], [4.572, 4.066, 10.349], [0.493, 5.216, 5.126], [3.07, 5.614, 13.24], [6.892, 3.44, 6.986], [9.182, 3.126, 12.277], [9.544, 8.254, 8.082], [1.056, 6.641, 5.751], [1.907, 8.786, 13.593], [9.485, 8.91, 10.648], [0.754, 10.242, 9.242], [3.296, 7.754, 7.73], [2.926, 1.389, 6.605], [8.011, 1.134, 6.866], [4.784, 1.22, 15.776], [6.61, 6.749, 12.023], [10.473, 7.84, 5.569], [5.292, 7.533, 5.833], [9.605, 1.288, 6.838], [10.063, 10.273, 6.456], [5.139, 0.615, 9.518], [0.107, 3.94, 6.118], [7.954, 8.522, 5.979], [10.096, 2.412, 5.729], [4.353, 6.368, 13.948], [8.362, 0.78, 18.934], [0.608, 9.096, 21.184], [1.907, 4.014, 23.057], [8.626, 0.512, 24.439], [7.215, 2.389, 19.34], [4.625, 7.518, 22.863], [3.38, 0.515, 24.448], [6.04, 2.264, 23.338], [0.655, 0.267, 19.206], [1.655, 9.039, 19.366], [6.937, 5.794, 19.463], [9.877, 4.017, 22.853], [8.56, 9.319, 20.705], [9.876, 0.516, 22.857], [4.676, 2.268, 24.815], [3.39, 9.532, 20.29], [4.625, 0.518, 22.861], [0.793, 5.765, 23.338], [6.761, 2.762, 17.246], [7.531, 3.488, 14.486], [0.614, 2.362, 21.173], [9.874, 7.516, 22.854], [1.906, 7.517, 23.058], [5.857, 2.258, 21.194], [9.924, 2.267, 24.813], [7.484, 9.266, 24.862], [7.483, 5.76, 24.868], [4.708, 0.484, 20.751], [6.04, 9.265, 23.341], [5.441, 5.771, 21.145], [2.584, 3.802, 14.992], [2.233, 2.265, 24.874], [9.516, 7.533, 20.719], [9.622, 0.474, 20.595], [0.038, 7.269, 15.293], [2.234, 9.265, 24.873], [3.356, 1.995, 20.559], [3.378, 7.515, 24.45], [7.155, 0.514, 23.047], [4.626, 4.022, 22.863], [1.905, 0.515, 23.06], [0.336, 7.488, 19.041], [0.793, 2.264, 23.342], [0.27, 4.034, 19.123], [6.52, 4.466, 15.979], [2.804, 7.04, 19.932], [9.925, 9.261, 24.813], [8.629, 7.511, 24.44], [9.514, 4.128, 20.785], [7.482, 2.262, 24.862], [4.832, 2.122, 17.365], [4.493, 7.688, 20.757], [0.792, 9.264, 23.342], [1.45, 5.765, 19.168], [7.156, 4.015, 23.048], [2.78, 2.692, 17.471], [5.771, 9.291, 21.215], [8.58, 2.28, 20.935], [7.152, 7.513, 23.055], [3.378, 4.014, 24.449], [9.924, 5.762, 24.81], [8.628, 4.012, 24.438], [5.568, 7.449, 19.135], [7.018, 5.813, 17.385], [4.675, 5.766, 24.825], [8.27, 8.462, 16.514], [2.232, 5.765, 24.869], [4.467, 3.847, 20.799], [2.638, 8.578, 17.544], [0.452, 5.767, 21.107], [4.677, 9.267, 24.819], [6.038, 5.762, 23.346], [2.657, 4.25, 19.986], [5.548, 0.911, 18.937], [2.176, 5.298, 17.297], [8.239, 7.303, 19.117], [3.653, 10.126, 14.674], [8.72, 4.552, 13.535], [8.96, 6.755, 16.555], [8.321, 5.807, 21.104], [6.045, 2.092, 11.805], [7.164, 9.281, 18.398], [9.704, 9.122, 13.273], [4.155, 7.534, 17.04], [7.981, 5.957, 15.115], [5.323, 10.403, 13.187], [1.224, 3.747, 12.664], [4.562, 4.11, 16.706], [5.211, 9.03, 16.772], [1.656, 2.523, 19.493], [5.607, 3.962, 19.251], [7.665, 7.934, 12.25], [8.172, 4.148, 19.226], [10.475, 1.257, 15.214], [0.472, 7.683, 13.486]]}, "structure_after_r2SCAN": {"cell_angstrom": [10.5, 10.5, 30.0], "elements": "Si Si O O Si O Si O Si Si O O O O O O Si O O Si O O Si O O O O O Si O O O O Si O O Si Si O O Si O Si Si O O Si Si O O O O O O Si O O O O O O O Si O O Si O Si Si O O Si O O O Hf Hf O Hf Hf O Hf Hf O O O O O O Hf O O O O O O O O O Hf Hf O O O Hf Hf O O O Hf O O O O Hf O Hf O O Hf Hf O Hf Hf Hf Hf O O O O O Hf O Hf O O O O O Hf O O O Hf O O O O La Te Te O O La O Te O O O O O Te O O O Te Te", "tags": "10101111000111100010000110110000000110011110001110101001110001100001000111221222111212212211122122212112111212222121112212112121112222112121112211111111111111111111111", "positions_angstrom": [[0.264, 2.446, 12.293], [3.743, 7.962, 6.166], [1.861, 0.701, 15.504], [6.683, 7.696, 8.061], [2.765, 3.919, 13.446], [1.205, 7.75, 9.54], [6.314, 0.413, 11.994], [2.725, 5.625, 9.243], [7.82, 4.75, 7.219], [2.595, 2.684, 7.495], [5.491, 1.182, 6.332], [3.911, 7.409, 15.097], [5.316, 7.003, 12.856], [3.845, 2.998, 12.655], [5.926, 10.155, 10.566], [7.615, 5.301, 8.737], [2.109, 6.927, 8.475], [10.08, 1.79, 8.332], [6.21, 6.721, 10.48], [6.416, 6.373, 8.945], [4.412, 10.348, 8.294], [3.906, 3.559, 7.815], [4.159, 0.345, 6.758], [7.908, 0.019, 12.169], [5.43, 5.301, 14.811], [9.396, 4.462, 7.056], [7.357, 5.247, 12.352], [4.094, 1.481, 10.378], [6.806, 7.455, 6.449], [1.114, 6.364, 7.343], [6.284, 1.548, 8.829], [2.072, 2.208, 8.932], [2.573, 7.153, 5.314], [4.028, 4.717, 8.936], [5.128, 5.672, 8.283], [0.509, 1.793, 10.856], [10.474, 8.808, 9.347], [6.64, 1.864, 7.263], [7.368, 5.939, 6.194], [0.356, 1.193, 13.304], [3.13, 3.822, 16.602], [10.439, 2.994, 15.413], [8.702, 9.126, 12.042], [9.496, 8.738, 6.521], [3.752, 9.564, 5.866], [1.523, 3.654, 6.822], [4.686, 2.702, 11.288], [0.756, 1.352, 9.35], [4.588, 4.043, 10.341], [0.493, 5.216, 5.126], [3.176, 5.503, 13.335], [6.892, 3.44, 6.986], [9.276, 3.106, 12.212], [9.544, 8.254, 8.082], [1.056, 6.641, 5.751], [1.993, 8.639, 13.576], [9.517, 8.895, 10.648], [0.765, 10.228, 9.198], [3.296, 7.754, 7.73], [2.926, 1.389, 6.605], [8.011, 1.134, 6.866], [4.961, 0.955, 15.823], [6.665, 6.694, 12.017], [10.473, 7.84, 5.569], [5.292, 7.533, 5.833], [9.605, 1.288, 6.838], [10.063, 10.273, 6.456], [5.16, 0.594, 9.513], [0.107, 3.94, 6.118], [7.954, 8.522, 5.979], [10.096, 2.412, 5.729], [4.466, 6.267, 14.014], [8.566, 0.503, 18.987], [0.842, 8.813, 21.262], [2.126, 3.743, 23.114], [8.845, 0.242, 24.496], [7.451, 2.128, 19.36], [4.844, 7.248, 22.921], [3.598, 0.244, 24.506], [6.259, 1.994, 23.396], [0.82, -0.071, 19.249], [1.867, 8.762, 19.436], [7.174, 5.526, 19.498], [10.096, 3.746, 22.91], [8.79, 9.045, 20.792], [10.095, 0.245, 22.914], [4.894, 1.998, 24.872], [3.629, 9.275, 20.324], [4.844, 0.248, 22.918], [1.012, 5.494, 23.396], [6.977, 2.545, 17.26], [7.628, 3.397, 14.4], [0.844, 2.083, 21.221], [10.093, 7.245, 22.911], [2.125, 7.246, 23.116], [6.086, 2.003, 21.252], [10.143, 1.997, 24.87], [7.703, 8.995, 24.92], [7.702, 5.49, 24.925], [4.936, 0.224, 20.801], [6.259, 8.994, 23.398], [5.683, 5.5, 21.207], [2.738, 3.63, 15.044], [2.452, 1.994, 24.932], [9.733, 7.255, 20.778], [9.836, 0.195, 20.642], [0.17, 7.098, 15.196], [2.453, 8.995, 24.931], [3.582, 1.739, 20.647], [3.597, 7.244, 24.508], [7.374, 0.244, 23.104], [4.844, 3.752, 22.92], [2.124, 0.244, 23.118], [0.549, 7.207, 19.105], [1.012, 1.994, 23.4], [0.529, 3.758, 19.191], [6.698, 4.28, 15.991], [3.021, 6.771, 20.024], [10.144, 8.99, 24.87], [8.848, 7.241, 24.497], [9.738, 3.855, 20.837], [7.701, 1.992, 24.919], [5.066, 1.87, 17.393], [4.727, 7.428, 20.802], [1.011, 8.994, 23.399], [1.688, 5.51, 19.231], [7.375, 3.744, 23.106], [3.02, 2.469, 17.536], [5.997, 9.033, 21.267], [8.802, 2.012, 20.976], [7.371, 7.242, 23.112], [3.597, 3.744, 24.507], [10.143, 5.492, 24.867], [8.847, 3.742, 24.495], [5.778, 7.162, 19.181], [7.28, 5.539, 17.432], [4.894, 5.495, 24.882], [8.516, 8.234, 16.588], [2.451, 5.495, 24.927], [4.713, 3.587, 20.851], [2.842, 8.34, 17.614], [0.677, 5.494, 21.176], [4.896, 8.997, 24.877], [6.257, 5.492, 23.404], [2.888, 3.977, 20.05], [5.765, 0.672, 18.985], [2.43, 5.069, 17.371], [8.458, 7.041, 19.184], [3.734, 10.004, 14.625], [8.773, 4.504, 13.449], [9.203, 6.54, 16.516], [8.547, 5.525, 21.164], [6.125, 2.057, 11.751], [7.37, 9.005, 18.448], [9.794, 9.023, 13.264], [4.349, 7.34, 17.044], [8.122, 5.821, 15.128], [5.353, 10.378, 13.128], [1.332, 3.627, 12.724], [4.781, 3.849, 16.7], [5.425, 8.816, 16.869], [1.905, 2.273, 19.565], [5.83, 3.7, 19.29], [7.744, 7.852, 12.269], [8.416, 3.878, 19.273], [10.585, 1.177, 15.23], [0.55, 7.574, 13.396]]}, "run_times": ["melt and quench of 2 cells with the learned potential PET-MAD, 64 runs (167 atoms): 2,096 to 5,328 s each on 4 vCPUs (AMD EPYC, Intel Xeon).", "r²SCAN relaxation, 128 runs (167 atoms): 142 to 1,165 s each on 16 vCPUs (AMD EPYC, Intel Xeon).", "HSE06 single point, 4 runs (167 atoms): 651 to 1,505 s each on 16 vCPUs (AMD EPYC, Intel Xeon)."]}